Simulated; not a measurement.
{"formula": "Sr3ZnTa2O9", "space_group": "P-3m1", "property": "effective masses", "method": {"name": "r²SCAN without spin–orbit coupling or phonons, as the bare bands' conductivity masses, averaged over each edge's carriers at 300 K", "program": "The DFT code and BoltzTraP2 26.3.1", "known_error": "In our tests against HSE06 with spin–orbit coupling, r²SCAN's mean masses were 8% off for the electrons of 12 semiconductors and 13% off for the holes of nine, which were mostly too light."}, "notes": ["A carrier's mass is the harmonic mean over directions.", "The distance to the next band is the least at one k-point, among the states within 0.1 eV of the edge.", "Spin–orbit coupling on its heavy atoms can change the masses markedly.", "Coordinates of k are in the reciprocal axes of the conventional cell.", "The remaining notes are on the crystal's structure and ground state.", "In a wide-gap oxide of Ti, V, Nb, Ta, Mo or W, the gap in r²SCAN is typically 0 to 15% below the measured edge of absorption, by our tests.", "With spin–orbit coupling a gap in r²SCAN is usually too narrow, so it needn't be nearer the real one than the gap without."], "caution": "Some of these results are doubtful; see the notes after them.", "values": {"electron_mass_mₑ": 0.87, "electron_masses_by_direction_mₑ": {"in the ab plane": 0.76, "along c": 1.2}, "electron_density_of_states_mass_mₑ": 0.88, "effective_density_of_conduction_states_at_300_K_per_cm3": 2.1e+19, "conduction_bottom_at": "Γ", "distance_to_the_next_conduction_band_eV": 0.14, "hole_mass_mₑ": 0.98, "hole_masses_by_direction_mₑ": {"in the ab plane": 0.97, "along c": 1.0}, "hole_density_of_states_mass_mₑ": 8.2, "effective_density_of_valence_states_at_300_K_per_cm3": 5.9e+20, "valence_top_at": "near k = (0.33, 0, 0.17)", "distance_to_the_next_valence_band_eV": 0.0}, "structure": {"cell": {"a": 5.668, "c": 6.978}, "sites": [["Sr", "1a", 0, 0, 0], ["Sr", "2d", "1/3", "2/3", 0.34], ["Zn", "1b", 0, 0, 0.5], ["Ta", "2d", "1/3", "2/3", 0.8228], ["O", "3e", 0.5, 0, 0], ["O", "6i", 0.1699, 0.8301, 0.6738]], "relaxed_in": "r²SCAN", "starting_structure": "a calculated one from the Materials Project"}, "ground_state": {"method": "r²SCAN", "program": "dft", "energy_above_hull_meV_per_atom": 0, "magnetic_order": "none"}, "notes_on_the_results": {"notes": ["HSE06 puts the valence top at A, so the holes' masses may differ from these."]}, "run_times": {"this_property": ["r²SCAN single point with band energies, 2 runs (15 atoms, 4×4×4 k-mesh): 5 s (bands at 1 k-point) and 10 s (bands at 38 k-points) on 4 vCPUs (AMD EPYC).", "r²SCAN single point with band energies, 5 runs (15 atoms, 4×4×4 k-mesh): from 9 s (bands at 260 k-points) to 45 s (bands at 262 k-points) on 16 vCPUs, summing to 87 s.", "BoltzTraP2, band interpolation and Boltzmann transport (15 atoms, 8 bands, 753 irreducible k-points): 26 s on 4 vCPUs (Intel Xeon).", "Together these used 26 vCPU-minutes."]}}